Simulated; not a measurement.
{"formula": "LaAu2GaAl", "space_group": "P4/nmm", "property": "plasma frequency and Fermi velocity", "method": {"name": "r²SCAN", "program": "The DFT code and BoltzTraP2 26.3.1", "known_error": "In our tests on 28 metals, its plasma frequencies missed the measured ones by 13% in the median and were mostly too high, most of all in the magnets Fe and FeSn, at 1.7 and 2.6 times the measured."}, "notes": ["BoltzTraP2 interpolated the bands from 1560 irreducible k-points. The sums over the Fermi surface are at 300 K, without spin–orbit coupling. The plasma frequency is Drude's, unscreened. All electrons are taken to have one mean free path λ, which isn't calculated. Correlations that make electrons heavier are left out."], "values": {"plasma_frequency_eV": 5.03, "rms_fermi_velocity_1e5_m_per_s": 6.2, "resistivity_times_mean_free_path_1e-16_ohm_m2": 13.1, "lowest_plasma_frequency_eV": 4.51, "highest_plasma_frequency_eV": 5.27, "resistivity_times_mean_free_path_along_best_axis_1e-16_ohm_m2": 11.8, "resistivity_times_mean_free_path_along_worst_axis_1e-16_ohm_m2": 16.9}, "structure": {"origin_choice": 2, "cell": {"a": 4.432, "c": 10.596}, "sites": [["La", "2c", 0.25, 0.25, 0.2453], ["Au", "2a", 0.75, 0.25, 0], ["Au", "2c", 0.25, 0.25, 0.6261], ["Ga", "2c", 0.25, 0.25, 0.8666], ["Al", "2b", 0.75, 0.25, 0.5]], "relaxed_in": "r²SCAN", "starting_structure": "a calculated one from the Open Quantum Materials Database"}, "ground_state": {"method": "r²SCAN", "program": "dft", "energy_above_hull_meV_per_atom": 0, "magnetic_order": "none"}, "notes_on_the_results": {"notes": ["The plasma frequency is 5.27 eV in the ab plane and 4.51 along c, with a root mean square of 5.03. On their own k-mesh, these sums have 0.52 states per eV and atom at the Fermi level.", "The resistivity times λ is 11.8 × 10⁻¹⁶ Ω m² in the ab plane and 16.9 along c, with a harmonic mean of 13.1."]}, "run_times": {"this_property": ["r²SCAN single point with band energies (10 atoms, 256 k-points, bands at 50 k-points): 18 s on 4 vCPUs (AMD EPYC).", "r²SCAN single point with band energies, 9 runs (10 atoms, 256 k-points): from 11 s (bands at 105 k-points) to 20 s (bands at 654 k-points) on 16 vCPUs (AMD EPYC), summing to 2.4 min.", "BoltzTraP2, band interpolation and Boltzmann transport, 5 runs (10 atoms, 6 bands): from 4 s (252 irreducible k-points) to 17 s (1,560 irreducible k-points) on 4 vCPUs (AMD EPYC), summing to 42 s.", "Together these used 42 vCPU-minutes."]}}